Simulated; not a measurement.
{"formula": "WMo3Se8", "space_group": "P-6m2", "property": "point defect", "of": {"defect": "Mo vacancy", "site": ["Mo", "2h", "1/3", "2/3", 0.2502]}, "method": {"name": "HSE06 supercell at one k-point, with the atoms held where r²SCAN+rVV10 left them after a search in PBEsol, and corrected for its size", "program": "VASP 6.6.1, with our DFT code for the band gap and the permittivities, and pydefect 0.10.1 for the correction", "known_error": "This sort of defect wasn't checked systematically, but donors' levels deeper than 0.1 eV were 0.3 eV from measured ones on average, and anion vacancies' 0.5 eV."}, "caution": "Some of these results are doubtful; see the notes after them.", "values": {"stable_charges": null, "transition_levels": null}, "structure": {"cell": {"a": 3.304, "c": 26.212}, "sites": [["W", "1a", 0, 0, 0], ["Mo", "1b", 0, 0, 0.5], ["Mo", "2h", "1/3", "2/3", 0.2502], ["Se", "2g", 0, 0, 0.187], ["Se", "2g", 0, 0, 0.3135], ["Se", "2h", "1/3", "2/3", 0.0635], ["Se", "2h", "1/3", "2/3", 0.4368]], "relaxed_in": "r²SCAN+rVV10", "starting_structure": "a calculated one from the Alexandria database"}, "ground_state": {"method": "r²SCAN+rVV10", "program": "our DFT code", "energy_above_hull_meV_per_atom": 0, "magnetic_order": "none"}, "notes_on_the_results": {"notes": ["Charges from +2 to −4 were calculated, in a supercell of 108 atoms whose images lie 9.9 Å apart. There, at one mean-value k-point, away from Γ, VASP relaxed 38 defect structures with PBEsol, and then, with r²SCAN+rVV10, the best at each charge that the defect held. A relaxation stops, often at its first step in the second functional, once it is predicted to gain under 4 meV more in the first or 8 meV in the second, and that gain is counted. One that runs out of steps may have up to 50 meV left. The size correction (after Kumagai and Oba) uses a static permittivity taken as 6.7 to 15.9 by axis. In our DFT code's perturbation theory with r²SCAN a polar vibration is too near zero in frequency to fix the permittivity, and that vibration is taken as real and very soft. Of two sites it is on the one that is lowest at a charge of −4, by 0.13 eV in PBEsol. Its other charges were started only there, and on another site its levels may differ.", "VASP then ran HSE06 on four of the defect's structures and on the perfect cell, with the atoms held. Those are the states that were stable in r²SCAN or might become so, and the hybrid hasn't tested any other charge. The valence-band top is the perfect cell's highest level, moved by r²SCAN's step from its k-point to the true top, and the gap of 1.4 eV is HSE06's by our DFT code. These values leave out spin–orbit coupling, which narrows the ground state's gap by 0.04 eV.", "Its levels in HSE06 aren't settled, since not every run finished soundly.", "Counting from the valence-band top, the study from r²SCAN+rVV10's energies, in the same gap, has (0/−1) at 0.37 eV; (−1/−4) unsettled at 0.63 eV. Not all of that study's levels are settled.", "These further numbers aren't settled. By HSE06's own states, at 0, −1 and −2, (0/−1) lies 0.42 eV above the valence-band top, and (−1/−2) lies 0.19 eV below the conduction-band bottom.", "The remaining notes are on the crystal's structure and ground state.", "The crystal's relaxation began in space group P3m1 with 12 atoms in the primitive cell, and ended within 0.03 Å of the higher symmetry of space group P-6m2.", "At its size, the gap in r²SCAN+rVV10 is typically 20 to 40% too narrow, by our tests, and can be under half the real one."]}, "run_times": {"this_property": ["Our DFT code, r²SCAN single point, 2 runs (12 atoms): 11 s (49 k-points) and 19 s (242 k-points) on 4 vCPUs (AMD EPYC).", "Our DFT code, r²SCAN single point with band energies, 3 runs (12 atoms): from 16 s (49 k-points, bands at 18 k-points) to 26 s (162 k-points, bands at 4 k-points) on 4 vCPUs (AMD EPYC), summing to 67 s.", "Our DFT code, HSE06 single point with band energies (12 atoms, 64 k-points, bands at 2 k-points): 74 s on 16 vCPUs (AMD EPYC).", "Our DFT code, r²SCAN DFPT Γ-point phonons, permittivity and Born charges with their ground state (12 atoms, 200 k-points, further k-points of its own for the field's response): 2.1 min on 16 vCPUs (AMD EPYC).", "pydefect, finite-size charge corrections, 36 runs: 2 to 6 s each on 4 vCPUs, summing to 1.8 min.", "Its runs, timed or not, include those on the perfect crystal, and the semilocal search for the defect's structures."]}}